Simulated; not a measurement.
{"formula": "Cs4Mg3H10", "space_group": "Cmce", "property": "spin–orbit splittings at the band edges", "method": {"name": "r²SCAN with spin–orbit coupling", "program": "dft", "known_error": "In our tests on 11 semiconductors with no atom heavier than tellurium, r²SCAN's split-off energies were typically 5% under the measured ones (in Carrier and Wei, arXiv:cond-mat/0403409), while its gaps are usually too narrow, and its spin splittings have had only one test against measurement (Sakano et al., arXiv:1205.3005)."}, "notes": ["The bands, and so the gap, were made self-consistent with spin–orbit coupling, with no atom moved.", "The crystal has an inversion, which with time reversal keeps every level twofold, so no band's spins are split.", "Coordinates of k are in the reciprocal axes of the conventional cell.", "The remaining notes are on the crystal's structure and ground state.", "The measured crystal that matches it was made under high pressure, and may be only metastable at normal pressure.", "The gap in r²SCAN is typically 20 to 30% too narrow, by our tests."], "values": {"r²SCAN_gap_without_the_coupling_eV": 3.76, "r²SCAN_gap_with_the_coupling_eV": 3.76, "valence_top_at": "near k = (0.12, 0, 0)", "conduction_bottom_at": "near k = (0.45, 0.01, 0.01)", "valence_spin_splitting_meV": 0, "valence_spin_splitting_coefficient_α_eV_Å": 0, "conduction_spin_splitting_meV": 0, "conduction_spin_splitting_coefficient_α_eV_Å": 0}, "structure": {"cell": {"a": 6.236, "b": 14.729, "c": 13.708}, "sites": [["Cs", "8f", 0, 0.0464, 0.3609], ["Cs", "8f", 0, 0.2459, 0.1056], ["Mg", "4a", 0, 0, 0], ["Mg", "8f", 0, 0.1168, 0.8441], ["H", "8e", 0.25, 0.3918, 0.25], ["H", "8f", 0, 0.0235, 0.1416], ["H", "8f", 0, 0.2553, 0.3535], ["H", "16g", 0.2056, 0.0945, 0.9603]], "relaxed_in": "r²SCAN", "starting_structure": "a measured one, of the deuterated compound, from the Crystallography Open Database"}, "ground_state": {"method": "r²SCAN", "program": "dft", "energy_above_hull_meV_per_atom": 0, "magnetic_order": "none"}, "notes_on_the_results": {"notes": ["Without the coupling, neither edge is a threefold level that lies clear of the other bands, so no split-off energy is given."]}, "run_times": {"this_property": ["r²SCAN+SOC single point with band energies (34 atoms, 16 k-points, with a search for the band edges over many further k-points): 21 s on 16 vCPUs (AMD EPYC)."]}}